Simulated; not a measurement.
{"step": "Ti(CH3CH(CH3)O)2* → Ti(CH3CH(CH3)O)* + CH3CH(CH3)O*", "face": "C54-TiSi₂(131)", "about": "Part of a network of reactions for the thermal atomic layer deposition of TiSi2 on itself. The slab was cut from the crystal at rev-vdW-DF2's lattice (a = 4.805, b = 8.267, c = 8.541 Å), and is 7.5 Å thick, with its lowest 50% of atoms held and Si and Ti outermost. In rev-vdW-DF2 its surface energy is 10% above that of the lowest face that was tried, (111), at chemical potentials midway between those of the film's equilibria with its two neighbouring solids. In rev-vdW-DF2's tests of this slab with Cl, CO and an adatom, a finer k-mesh than the energies' moved an energy of adsorption by up to 0.01 eV (0.8%), a wider cell (where the site was the same) by 0.008 eV (0.5%), and more held layers by 0.01 eV (0.7%), where the percentages are of those energies' mean size. By rev-vdW-DF2's static energies this ending would take up more Si even at the film's Si-poor limit, so a lone fragment here binds to a face that would probably be partly covered. The film is taken to be this form of the crystal, though it may grow in another, or be amorphous.", "method": "Plane-wave PAW DFT in our DFT code. rev-vdW-DF2 made the structures and vibrations, from starts that learned potentials proposed, and r²SCAN+rVV10, optB88-vdW and RPBE are single points on those structures. optB88-vdW is close kin to rev-vdW-DF2, so their agreement shows little, and RPBE has no dispersion, so it binds large fragments too weakly. A star marks what is adsorbed. Each fragment is alone in its cell on a clean face, where a film that grows is crowded and rough. Energies are electronic, with no zero-point energy unless they say so. The slab is Ti24Si48, with its lowest 36 atoms held, in a cell of 1.11 nm² by 27.5 Å, with a dipole correction. Its k-mesh is 2×2 shifted for structures and 3×3 shifted for energies, which are extrapolated from a Gaussian smearing of 0.2 eV. Each energy had a search for lower electronic states. rev-vdW-DF2's also tested for a magnet, and the other methods have spin only where it found one. Wavenumbers are with the slab held still, so by the reduced mass the stretch of a bond to one of its atoms is too low, by up to about half where that atom is much the lighter. Reactants and products are each at their lowest found, and apart, from runs that aren't among those timed here. Atoms count as bonded within 1.22 times the sum of their covalent radii plus 0.1 Å, and hollows of different stacking aren't told apart.", "search": "The learned potential PET-MAD began 18 scans and 40 guesses with the bonds half made, and refined the lowest, which it also tried at 24 other places. Another learned potential climbed from 32 copies of the lowest tops. DFT tried 3 of the lowest paths, and a lower one may exist. Moves between sites and conformers are taken to be faster than the step. One calculator jumped between all these structures, which is the likely cause of any warning on its trajectory's energy.", "known_errors": ["Against 15 barriers of small molecules on Ru, Rh, Ir and NiAl, derived from measurements (three are those of functionals that match molecular beams, one of them RPBE), the mean absolute error was 0.41 eV (46% of the mean size) in rev-vdW-DF2, 0.50 (55%) in r²SCAN+rVV10, 0.35 (39%) in optB88-vdW and 0.16 (18%) in RPBE. On average rev-vdW-DF2 put the 7 from the gas 0.56 eV (77%) too low, the 5 splittings on the surface 0.29 eV (31%) too low and the 3 recombinations 0.28 eV (22%) too high. In rev-vdW-DF2, 29 differences between them of over 0.2 eV (0.87 on average) were 58% off, and 86% had the right sign. So rev-vdW-DF2 missed our pass mark (0.2 eV and 25%, with differences under 50% off and 85% right in sign). RPBE met it. Trends between faces are barely tested. No measured case had a halogen, a precursor or a large ligand, or was on Mo or a silicide.", "In all 26 whole reactions that were checked against tabulated enthalpies (of metal halides, carbonyls and RuO₄), all four methods put the way from the gaseous precursor to the film too far uphill, by a mean 1.6 to 1.9 eV a molecule (47% to 57% of the mean size). Their spread doesn't show this error, and how it's shared among the steps is unknown.", "A random 162 steps were searched again on PET-MAD alone, about three times as hard and from another seed. In rev-vdW-DF2 its top was over 0.1 eV lower (about 14% of a typical barrier) in 24, and that much higher in 11. Only 10 of the lower ones were converged saddles that lead to the products, and those were at most 0.5 eV lower.", "As a test of the program alone, VASP made r²SCAN+rVV10 single points on the same structures for 1099 steps of smaller fragments without spin. Its barriers differed from our DFT code's by a mean 0.004 eV (0.6% of their mean size), and by at most 0.03."], "outcome": "The top is a saddle that was converged on DFT's forces, with a negative curvature along its mode. DFT relaxations from its two sides gave the structures before and after it. Those could stop at 0.05 eV/Å, so either may be a shelf and no true minimum.", "top_above_the_reactants_eV": {"rev-vdW-DF2": 1.59, "r²SCAN+rVV10": 1.72, "optB88-vdW": 1.58, "RPBE": 1.2, "range": "0.52 eV, 34% of their mean size (0.14 eV without RPBE)"}, "reaction_energy_eV": {"rev-vdW-DF2": 0.99, "r²SCAN+rVV10": 1.11, "optB88-vdW": 1.0, "RPBE": 0.82, "range": "0.29 eV, 30% of their mean size (0.12 eV without RPBE)", "signs": "agree"}, "rates": {"about": "By transition-state theory, at kT/h over the highest in free energy of the top and the two sides, with no tunnelling, diffusion or count of equivalent paths. Where two fragments meet, a constant is per site, and is to be multiplied by both coverages. The adsorbate's atoms vibrate harmonically on a rigid slab, with imaginary modes and those under 50 cm⁻¹ raised to that, which understates the entropy of what is loosely bound.", "°C": [200, 300, 400], "forward": {"rev-vdW-DF2_zero_point_change_to_the_top_eV": -0.01, "rev-vdW-DF2_prefactor_over_the_top_at_300_°C_per_s": "3.3e+13", "log10_rate_constant_per_s": {"rev-vdW-DF2": [-3.4, -0.4, 1.7], "r²SCAN+rVV10": [-4.7, -1.5, 0.8], "optB88-vdW": [-3.2, -0.2, 1.9], "RPBE": [0.9, 3.1, 4.7], "range": [5.6, 4.6, 3.9], "range_without_RPBE": [1.5, 1.3, 1.1]}}, "backward": {"rev-vdW-DF2_zero_point_change_to_the_top_eV": -0.02, "rev-vdW-DF2_prefactor_over_the_top_at_300_°C_per_s": "1.5e+13", "log10_rate_constant_per_s": {"rev-vdW-DF2": [6.8, 8.0, 8.8], "r²SCAN+rVV10": [6.8, 8.0, 8.8], "optB88-vdW": [7.2, 8.2, 9.0], "RPBE": [9.3, 10.0, 10.5], "range": [2.5, 2.0, 1.7], "range_without_RPBE": [0.4, 0.2, 0.2]}}}, "in_rev-vdW-DF2": {"apart": {"Ti(CH3CH(CH3)O)2*": "Ti to 3 Si and 2 Ti; O to 1 Ti (×2)", "Ti(CH3CH(CH3)O)*": "Ti to 4 Si and 2 Ti; O to 1 Ti", "CH3CH(CH3)O*": "O to 1 Ti"}, "along_the_path": {"before": {"eV_against_the_top_on_the_structures_mesh": -0.72, "parting_Ti1–O23_Å": 1.95, "bonded": "Ti to 2 Si and 2 Ti; O to 1 Ti"}, "top": {"eV_against_the_top_on_the_structures_mesh": 0.0, "parting_Ti1–O23_Å": 2.88, "bonded": "Ti to 4 Si and 2 Ti; O to 1 Ti"}, "after": {"eV_against_the_top_on_the_structures_mesh": -0.17, "parting_Ti1–O23_Å": 3.91, "bonded": "Ti to 3 Si and 1 Ti; O to 1 Ti"}}, "at_the_top": {"bonds_to_the_slab_Å": {"Ti1–Si(s)": [2.44, 2.68, 2.75, 2.81], "Ti1–Ti(s)": [2.9, 3.3], "O23–Ti(s)": [1.82]}, "own_bonds_Å": {"C2–C6": 1.52, "C6–C8": 1.52, "Ti1–O12": 1.8, "C6–O12": 1.42, "C13–C17": 1.52, "C17–C19": 1.52, "C17–O23": 1.42}, "bader_charge_e": 0.29, "bader_charges_e": {"Ti1": 1.41, "C2": 0.02, "C6": 0.54, "C8": 0.03, "O12": -1.11, "C13": 0.03, "C17": 0.52, "C19": 0.03, "O23": -1.14}, "work_function_eV": {"clean": 4.38, "with_it": 3.77}, "d_band_centre_of_the_bonded_atoms_when_clean_eV": 1.09, "largest_move_of_a_slab_atom_Å": 0.5, "wavenumbers_cm-1": "97i 17 29 34 41 59 64 80 95 130 138 156 193 228 233 261 267 290 342 410 428 429 458 511 562 835 837 899 900 912 914 974 989 1102 1113 1113 1118 1144 1148 1304 1306 1310 1317 1341 1341 1357 1359 1420 1422 1426 1427 1434 1435 1448 1450 2872 2894 2930 2934 2935 2939 2998 3001 3005 3009 3014 3017 3018 3020", "structure_Å": "Ti1 0.00 0.00 1.28; C2 -2.62 0.54 3.94; H3 -3.18 0.90 4.82; H4 -2.83 -0.53 3.79; H5 -2.97 1.09 3.05; C6 -1.12 0.77 4.13; H7 -0.78 0.22 5.03; C8 -0.78 2.25 4.29; H9 -1.10 2.81 3.40; H10 0.31 2.39 4.40; H11 -1.27 2.67 5.18; O12 -0.41 0.25 3.02; C13 2.17 -3.74 3.78; H14 3.14 -3.36 3.42; H15 2.22 -3.86 4.87; H16 2.00 -4.72 3.32; C17 1.05 -2.78 3.41; H18 1.23 -1.79 3.87; C19 -0.33 -3.28 3.84; H20 -0.37 -3.40 4.93; H21 -1.11 -2.58 3.53; H22 -0.53 -4.26 3.37; O23 1.04 -2.59 1.99; Ti(s) -2.10 0.47 -0.66; Si(s) 0.38 -0.85 -0.97; Si(s) 2.06 1.17 0.02; Si(s) -1.68 -1.94 0.11; Ti(s) 0.98 -2.97 0.21; Si(s) -0.60 2.36 0.02"}}, "run_times": ["a search for a fragment's poses with the learned potential PET-MAD (95 atoms): 1,161 s on 16 vCPUs (Intel Xeon).", "a search for a step's saddles with the learned potential PET-MAD (95 atoms): 2,101 s on 16 vCPUs (AMD EPYC).", "rev-vdW-DF2 search for a saddle and its ends in our DFT code, with the learned potential PET-MAD choosing the steps, 2 runs (95 atoms): 546 to 673 s each on 16 vCPUs (AMD EPYC, Intel Xeon).", "rev-vdW-DF2 relaxation of a slab in our DFT code (72 atoms): 31 s on 16 vCPUs (AMD EPYC).", "rev-vdW-DF2 single point on a slab in our DFT code, with a search for lower electronic states, 3 runs (72 to 95 atoms): 82 to 1,055 s each on 16 vCPUs (AMD EPYC, Intel Xeon).", "r²SCAN+rVV10 single point on a slab in our DFT code, with a search for lower electronic states, 2 runs (72 to 95 atoms): 127 to 293 s each on 16 vCPUs (AMD EPYC, Intel Xeon).", "optB88-vdW single point on a slab in our DFT code, with a search for lower electronic states, 2 runs (72 to 95 atoms): 39 to 69 s each on 16 vCPUs (AMD EPYC).", "RPBE single point on a slab in our DFT code, with a search for lower electronic states, 2 runs (72 to 95 atoms): 35 to 40 s each on 16 vCPUs (AMD EPYC).", "searches for saddles and their ends with a learned potential, and not DFT (95 atoms): 52 s on one shared H100.", "rev-vdW-DF2 force constants of an adsorbate by finite differences in our DFT code, 4 runs (95 atoms): 410 to 1,403 s each on 16 vCPUs (AMD EPYC, Intel Xeon)."]}